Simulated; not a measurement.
{"subject": "A step of wet etching: the Si–As bond of SiH₂(OH)–AsH₂, attacked in water by H₂O₂ with HF, as an oxidant, with 3 further water molecules", "context": "The cluster is a free molecule that stands for one site of arsenic-doped silicon, with no lattice to hold it. The etchant is met in mixtures of HF and H₂O₂. Clusters and etchants are crossed systematically, so this needn't be a workable etch, and one step's rate isn't a film's etch rate.", "cluster_smiles": "O[SiH2:1][AsH2:2]", "etchant_smiles": "[OH:3][OH:4].F", "numbered_atoms": "1 is the centre, 2 leaves it, and 3 or an atom like it attacks, and parts from 4. Protons on N, O, S and halogens are free to move, so the names are of the starting forms.", "total_charge": 0, "method": {"search": "A learned potential (OrbMol-v2), with a correction for the solvent that we fitted to DFT, searched at random for the complexes, intermediates and saddles, with protons passing directly or by way of the other molecules. It kept only paths on which the named etchant breaks the named bond, though a water may bind the centre too, and which leave the cluster's other bonds whole. So an attack by another of the molecules, on another bond or on a capping group may be faster. Most of that search ran on a quicker network that we taught to copy the potential, which then refined the lowest. All structures are closed shells, so no path by way of radicals, or of the solid's own electrons and holes, was searched.", "structures_and_vibrations": "B3LYP-D4 in PySCF, in a C-PCM continuum of water with SMD's radii (but at least 2 Å for metals), then converged the lowest candidates, followed each saddle downhill to both its ends by relaxations in short steps, and gave the vibrations, by differences of its forces. Its basis is def2-SVP on H to F, and def2-TZVP on heavier atoms without the main groups' f functions, with diffuse functions on N, chalcogens and halogens. Every structure, vibration and energy here is from DFT or beyond. ", "energies": "Final energies are single points by PySCF, in the def2-TZVPD basis with density fitting, in SMD's continuum of water at 25 °C, with SMD18's radii for Br and I and at least 2 Å for each metal. Elements past Kr have def2's scalar-relativistic core potentials, and there is no other relativity, no spin–orbit coupling and no counterpoise correction. The second continuum is C-PCM, with 1.2 times the van der Waals radii (1.32 Å for H, and at least 2.4 Å for metals) and no surface tensions. The values in a vacuum are on the same structures. There most ions with two or more negative charges don't bind their last electrons, which only the basis holds in. CCSD(T) is a composite estimate of its basis limit in a vacuum, with ωB97M-V's solvation energy added: Hartree–Fock in quadruple zeta, MP2's correlation extrapolated from triple and quadruple zeta (both by PySCF), and Psi4's DLPNO-CCSD(T) less its local MP2 in triple zeta, with its normal cut-offs, but for a tight one on pairs and looser ones on triples. The bases are jun-cc-pV(n+d)Z for H, B to F and Al to Cl, cc-pwCVnZ for the d block, and aug-cc-pwCVnZ less its highest diffuse shell for the heavier p block, with core potentials from Cu on. The d block's outer cores and the heavier p block's d shells are correlated, and other cores are frozen. On 14 small reactions of ours, the local approximation was 0.014 eV (0.6% of their mean size) from canonical CCSD(T) on average, and at most 0.04 eV (3%), and bound every complex a little too weakly.", "charges_and_bond_orders": "Charges, Wiberg's bond orders (both in intrinsic atomic orbitals) and frontier levels are ωB97M-V's in SMD. Atoms are numbered by their lines in that point's own structure, and angles are in degrees.", "free_energies": "A free energy adds to each method's energy the zero-point and thermal terms of a rigid rotor and harmonic oscillator, with Grimme's free-rotor entropy for soft modes, at 1 mol/L. Each state is the lowest arrangement that was found for it, with no symmetry number or entropy of conformers, so values are for one bond. Changes of conformer and of hydrogen bonds, the moves of protons away from an intermediate's centre or within the reactants' and products' complexes, and a metal's uptake of water are all taken to be fast.", "barriers_and_rates": "The barrier is the largest rise in free energy along the path, from the separate reactants, their complex, or any intermediate that is reached before that rise's top. B3LYP-D4, with estimated thermal terms, judges which minima off the path are so reached. But where such a minimum seemed deep enough to raise the barrier, and its way in lay within about 30 kJ/mol of that top, ωB97M-V at 25 °C settles it for all methods. Every method's barrier is along the path that is lowest by ωB97M-V, which needn't be its own lowest. Rates are Eyring's, with no tunnelling or recrossing. The continuum is that of pure water at 25 °C at every temperature, which is a rough stand-in for a hot or concentrated bath, and its own entropy is counted in the energy. Bringing molecules together costs a gas's entropy here, so a barrier from the separate reactants probably grows too fast with temperature, by roughly 15 kJ/mol in 100 K, and these rates give no reliable activation energy."}, "known_errors": "These calculations missed their check against measurements, in every method. On 31 measured rates of molecules in water, ωB97M-V's barriers are 13 kJ/mol (17%) off on average, which is over a hundredfold in rate. It orders 49 of 53 clearly different pairs of molecules' rates rightly, but its differences are about as far off as the measured ones are large. Against 19 etch rates of Si, Ge and their compounds, each taken as one site's barrier, it's 27 kJ/mol (30%) off, and orders only 16 of 21 clear pairs rightly, so it doesn't predict selectivities. Its 22 activation energies are 30 kJ/mol (51%) too low on average. No molecule tested an oxidation, fluoride's attack on Si, or any bond of Si or Ge but Si–O, and nothing tested HfO₂, ZrO₂, a low-k film or any III–V compound but AlN. In our oxidations by peroxides, ωB97M-V is on average 14 kJ/mol (about 12% of the barrier) above CCSD(T) at 100 highest saddles whose O–O is over 1.7 Å, by up to 49, but on average level with it at 292 shorter ones. So a barrier with a long O–O is probably too high, and its choice between two mechanisms with unlike O–O lengths is unreliable. The products' complex is the lowest oxidised form that was found, which may lie further steps beyond the last saddle. In our own tests, three new searches in place of the one, with an earlier and less thorough way of following them up, moved 102 barriers by 4 kJ/mol (6%) on average, 13 of them by over 10, and by at most 26. Converging and vibrating the structures again in a triple-zeta basis on every atom moved 21 smaller cases' barriers by 1.2 kJ/mol (1.4%) on average, and by at most 4. The forces leave out the grid's response. Adding it, on a finer grid, moved 34 structures' free energies by 0.3 kJ/mol on average (0.4% of a typical barrier), and by at most 3.", "separate_reactants": {"about": "The zero of every level is the cluster alone at 1 mol/L, and the etchant together with its waters at 1 mol/L, each in the continuum. That leaves out the coming together of HF and H₂O₂ from a dilute bath, whose free energy is +10 kJ/mol by ωB97M-V at 1 mol/L, from three waters round each.", "cluster": {"centre": "Si2", "centre's_charge": 0.97, "centre's_neighbours": [{"atoms": "Si2–As3", "group": "AsH₂, which leaves", "length_ang": 2.373, "bond_order": 0.99, "charge": -0.09}, {"atoms": "Si2–O1", "group": "OH", "length_ang": 1.666, "bond_order": 0.74, "charge": -0.91, "hydrogen_bonds_accepted": 0, "angle_from_the_leaving_atom": 115}, {"atoms": "Si2–H5", "group": "H", "length_ang": 1.487, "bond_order": 0.89, "charge": -0.18, "angle_from_the_leaving_atom": 108}, {"atoms": "Si2–H6", "group": "H", "length_ang": 1.481, "bond_order": 0.92, "charge": -0.17, "angle_from_the_leaving_atom": 110}], "highest_filled_eV": -9.138, "lowest_empty_eV": 1.042}, "etchant_with_its_waters": {"molecules": "H₂O₂ + HF + 3 H₂O", "highest_filled_eV": -10.851}}, "mechanism": "oxidation in several steps", "lowest_path_found": [{"point": "the reactants' complex", "molecules": "AsSiH₅O + H₂O₂ + HF + 3 H₂O", "free_energy_at_25_C_kJ_per_mol": {"ωB97M-V": 19.1, "PBE0-D3(BJ)": 11.1, "r²SCAN-D4": 14.1, "LC-ωPBE-D3(BJ)": 16.3, "ωB97M-V in C-PCM": 20.0}, "energy_without_thermal_terms_by_ωB97M-V_kJ_per_mol": -31.2, "centre": "Si2", "centre's_charge": 0.97, "centre's_neighbours": [{"atoms": "Si2–As3", "group": "AsH₂, which leaves", "length_ang": 2.377, "bond_order": 0.96, "charge": -0.09}, {"atoms": "Si2–O1", "group": "OH", "length_ang": 1.663, "bond_order": 0.74, "charge": -0.9, "hydrogen_bonds_accepted": 1, "angle_from_the_leaving_atom": 109}, {"atoms": "Si2–H11", "group": "H", "length_ang": 1.483, "bond_order": 0.9, "charge": -0.17, "angle_from_the_leaving_atom": 112}, {"atoms": "Si2–H12", "group": "H", "length_ang": 1.485, "bond_order": 0.91, "charge": -0.17, "angle_from_the_leaving_atom": 109}]}, {"point": "held point 1", "what": "No clearly lower saddle was found for this part, in which Si2–O4 forms, while H21 moves from O4 to F6. So B3LYP-D4 held that bond at a series of lengths, and relaxed each structure from its neighbour, starting from an arrangement that the learned potential had searched for. All of that scan lies under a minimum with the bond whole, in another arrangement, so this is that minimum, with the bond held. Any barrier between the two arrangements isn't counted.", "scan's_lengths_ang": [1.81, 1.84, 1.97, 2.13, 2.29, 2.45, 2.6], "scan's_B3LYP-D4_energies_above_a_minimum_with_the_bond_whole_kJ_per_mol": [-2.3, -6.3, -15.9, -19.9, -22.5, -26.2, -31.1], "free_energy_at_25_C_kJ_per_mol": {"ωB97M-V": 79.7, "PBE0-D3(BJ)": 66.1, "r²SCAN-D4": 46.2, "LC-ωPBE-D3(BJ)": 84.9, "ωB97M-V in C-PCM": 77.5}, "energy_without_thermal_terms_by_ωB97M-V_kJ_per_mol": 42.2, "note": "By ωB97M-V, with the thermal terms, it lies under a neighbouring minimum, and so is no barrier from that side.", "centre": "Si2", "centre's_charge": 1.07, "centre's_neighbours": [{"atoms": "Si2–As3", "group": "AsH₂, which leaves", "length_ang": 2.526, "bond_order": 0.71, "charge": -0.24}, {"atoms": "Si2–O1", "group": "OH", "length_ang": 1.781, "bond_order": 0.53, "charge": -0.84, "hydrogen_bonds_accepted": 1, "angle_from_the_leaving_atom": 165}, {"atoms": "Si2–O4", "group": "O(O)", "length_ang": 1.759, "bond_order": 0.58, "charge": -0.54, "hydrogen_bonds_accepted": 1, "angle_from_the_leaving_atom": 81}, {"atoms": "Si2–H11", "group": "H", "length_ang": 1.498, "bond_order": 0.84, "charge": -0.22, "angle_from_the_leaving_atom": 86}, {"atoms": "Si2–H12", "group": "H", "length_ang": 1.484, "bond_order": 0.88, "charge": -0.2, "angle_from_the_leaving_atom": 96}]}, {"point": "intermediate 1", "what": "an adduct", "molecules": "AsSiH₆O₃⁻ + HF + H₃O⁺ + 2 H₂O", "free_energy_at_25_C_kJ_per_mol": {"ωB97M-V": 82.7, "PBE0-D3(BJ)": 69.1, "r²SCAN-D4": 49.2, "LC-ωPBE-D3(BJ)": 87.9, "ωB97M-V in C-PCM": 80.5}, "energy_without_thermal_terms_by_ωB97M-V_kJ_per_mol": 42.2, "centre": "Si2", "centre's_charge": 1.07, "centre's_neighbours": [{"atoms": "Si2–As3", "group": "AsH₂, which leaves", "length_ang": 2.526, "bond_order": 0.71, "charge": -0.24}, {"atoms": "Si2–O1", "group": "OH", "length_ang": 1.781, "bond_order": 0.53, "charge": -0.84, "hydrogen_bonds_accepted": 1, "angle_from_the_leaving_atom": 165}, {"atoms": "Si2–O4", "group": "O(O)", "length_ang": 1.759, "bond_order": 0.58, "charge": -0.54, "hydrogen_bonds_accepted": 1, "angle_from_the_leaving_atom": 81}, {"atoms": "Si2–H11", "group": "H", "length_ang": 1.498, "bond_order": 0.84, "charge": -0.22, "angle_from_the_leaving_atom": 86}, {"atoms": "Si2–H12", "group": "H", "length_ang": 1.484, "bond_order": 0.88, "charge": -0.2, "angle_from_the_leaving_atom": 96}]}, {"point": "saddle 1", "what": "Between the two ends of its descents, As3–O4 forms, Si2–As3 breaks, O4–O5 breaks, H10 moves from O1 to O5 and H19 moves from O7 to O1.", "unstable_mode_per_cm": "179i", "that_mode_mostly_changes": ["O4–O5", "As3–O4"], "free_energy_at_25_C_kJ_per_mol": {"ωB97M-V": 86.1, "PBE0-D3(BJ)": 70.2, "r²SCAN-D4": 45.8, "LC-ωPBE-D3(BJ)": 94.0, "ωB97M-V in C-PCM": 84.1}, "energy_without_thermal_terms_by_ωB97M-V_kJ_per_mol": 46.7, "centre": "Si2", "centre's_charge": 1.08, "centre's_neighbours": [{"atoms": "Si2–As3", "group": "AsH₂, which leaves", "length_ang": 2.543, "bond_order": 0.68, "charge": -0.23}, {"atoms": "Si2–O1", "group": "OH", "length_ang": 1.773, "bond_order": 0.54, "charge": -0.84, "hydrogen_bonds_accepted": 1, "angle_from_the_leaving_atom": 166}, {"atoms": "Si2–O4", "group": "O(O)", "length_ang": 1.746, "bond_order": 0.59, "charge": -0.55, "hydrogen_bonds_accepted": 1, "angle_from_the_leaving_atom": 80}, {"atoms": "Si2–H11", "group": "H", "length_ang": 1.496, "bond_order": 0.84, "charge": -0.22, "angle_from_the_leaving_atom": 86}, {"atoms": "Si2–H12", "group": "H", "length_ang": 1.484, "bond_order": 0.88, "charge": -0.2, "angle_from_the_leaving_atom": 94}], "other_changing_bonds": [{"atoms": "O1–H19", "length_ang": 1.374, "bond_order": 0.28}, {"atoms": "As3–O4", "length_ang": 2.817, "bond_order": 0.1}, {"atoms": "O4–O5", "length_ang": 1.568, "bond_order": 0.89}, {"atoms": "O7–H19", "length_ang": 1.088, "bond_order": 0.55}]}, {"point": "the products' complex", "molecules": "AsSiH₅O₂ + HF + 4 H₂O", "free_energy_at_25_C_kJ_per_mol": {"ωB97M-V": -380.8, "PBE0-D3(BJ)": -368.0, "r²SCAN-D4": -374.0, "LC-ωPBE-D3(BJ)": -375.8, "ωB97M-V in C-PCM": -378.0}, "energy_without_thermal_terms_by_ωB97M-V_kJ_per_mol": -428.0, "centre": "Si2", "centre's_charge": 1.38, "centre's_neighbours": [{"atoms": "Si2–As3", "group": "AsH₂(O), which leaves", "length_ang": 3.156, "bond_order": 0.04, "charge": 0.61}, {"atoms": "Si2–O1", "group": "OH", "length_ang": 1.641, "bond_order": 0.79, "charge": -0.9, "hydrogen_bonds_accepted": 1}, {"atoms": "Si2–O4", "group": "O(As)", "length_ang": 1.653, "bond_order": 0.72, "charge": -0.94, "hydrogen_bonds_accepted": 1}, {"atoms": "Si2–H11", "group": "H", "length_ang": 1.482, "bond_order": 0.86, "charge": -0.21}, {"atoms": "Si2–H12", "group": "H", "length_ang": 1.478, "bond_order": 0.88, "charge": -0.2}]}], "barrier": {"at_25_C_kJ_per_mol": {"ωB97M-V": 86.1, "PBE0-D3(BJ)": 70.2, "r²SCAN-D4": 49.2, "LC-ωPBE-D3(BJ)": 94.0, "ωB97M-V in C-PCM": 84.1}, "range_over_the_methods_kJ_per_mol": 44.8, "that_range_as_percent_of_ωB97M-V's_barrier": 52, "by_ωB97M-V_it_runs": "from the separate reactants to saddle 1", "its_parts_by_ωB97M-V_kJ_per_mol": {"energy_in_a_vacuum": 44.2, "the_continuum": 2.5, "zero_point_energy": -6.1, "thermal_enthalpy": 1.4, "minus_T_times_entropy": 44.0}, "the_same_rise_by_the_structures'_B3LYP-D4_kJ_per_mol": 75.8}, "rates": [{"celsius": 25, "barrier_by_ωB97M-V_kJ_per_mol": 86.1, "log10_of_the_rate_per_second_with_1_mol_per_L_of_etchant_with_its_parts_together": {"ωB97M-V": -2.3, "PBE0-D3(BJ)": 0.5, "r²SCAN-D4": 4.2, "LC-ωPBE-D3(BJ)": -3.7, "ωB97M-V in C-PCM": -1.9}}, {"celsius": 80, "barrier_by_ωB97M-V_kJ_per_mol": 95.2, "log10_of_the_rate_per_second_with_1_mol_per_L_of_etchant_with_its_parts_together": {"ωB97M-V": -1.2, "PBE0-D3(BJ)": 1.1, "r²SCAN-D4": 4.3, "LC-ωPBE-D3(BJ)": -2.4, "ωB97M-V in C-PCM": -0.9}}], "another_path": {"mechanism": "oxidation in several steps", "points": ["the reactants' complex", {"point": "saddle 2", "what": "Between the two ends of its descents, Si2–O5 forms, H16 moves from O5 to O9 and H17 moves from F6 to O1.", "unstable_mode_per_cm": "477i", "that_mode_mostly_changes": ["O5–H16", "O9–H16"], "free_energy_at_25_C_kJ_per_mol": {"ωB97M-V": 52.9, "PBE0-D3(BJ)": 48.7, "r²SCAN-D4": 42.2, "LC-ωPBE-D3(BJ)": 47.3, "ωB97M-V in C-PCM": 49.9}, "energy_without_thermal_terms_by_ωB97M-V_kJ_per_mol": 16.2, "centre": "Si2", "centre's_charge": 0.93, "centre's_neighbours": [{"atoms": "Si2–As3", "group": "AsH₂, which leaves", "length_ang": 2.383, "bond_order": 0.96, "charge": -0.09}, {"atoms": "Si2–O1", "group": "OH", "length_ang": 1.819, "bond_order": 0.49, "charge": -0.83, "hydrogen_bonds_accepted": 1, "angle_from_the_leaving_atom": 97}, {"atoms": "Si2–O5", "group": "O(O)", "length_ang": 1.972, "bond_order": 0.37, "charge": -0.46, "hydrogen_bonds_accepted": 1, "angle_from_the_leaving_atom": 93}, {"atoms": "Si2–H11", "group": "H", "length_ang": 1.488, "bond_order": 0.86, "charge": -0.2, "angle_from_the_leaving_atom": 121}, {"atoms": "Si2–H12", "group": "H", "length_ang": 1.48, "bond_order": 0.89, "charge": -0.19, "angle_from_the_leaving_atom": 116}], "other_changing_bonds": [{"atoms": "O1–H17", "length_ang": 1.315, "bond_order": 0.33}, {"atoms": "O5–H16", "length_ang": 1.25, "bond_order": 0.38}, {"atoms": "F6–H17", "length_ang": 1.064, "bond_order": 0.49}, {"atoms": "O9–H16", "length_ang": 1.173, "bond_order": 0.46}], "other_imaginary_modes_counted_as_real_per_cm": ["37i"]}, {"point": "intermediate 2", "what": "an adduct", "molecules": "AsSiH₇O₃ + HF + 3 H₂O", "free_energy_at_25_C_kJ_per_mol": {"ωB97M-V": 42.2, "PBE0-D3(BJ)": 43.4, "r²SCAN-D4": 42.8, "LC-ωPBE-D3(BJ)": 42.7, "ωB97M-V in C-PCM": 39.9}, "energy_without_thermal_terms_by_ωB97M-V_kJ_per_mol": -2.4, "centre": "Si2", "centre's_charge": 0.91, "centre's_neighbours": [{"atoms": "Si2–As3", "group": "AsH₂, which leaves", "length_ang": 2.381, "bond_order": 0.98, "charge": -0.07}, {"atoms": "Si2–O1", "group": "OH₂", "length_ang": 2.401, "bond_order": 0.18, "charge": -0.75, "hydrogen_bonds_accepted": 0, "angle_from_the_leaving_atom": 81}, {"atoms": "Si2–O5", "group": "O(O)", "length_ang": 1.75, "bond_order": 0.58, "charge": -0.53, "hydrogen_bonds_accepted": 1, "angle_from_the_leaving_atom": 104}, {"atoms": "Si2–H11", "group": "H", "length_ang": 1.477, "bond_order": 0.9, "charge": -0.16, "angle_from_the_leaving_atom": 121}, {"atoms": "Si2–H12", "group": "H", "length_ang": 1.477, "bond_order": 0.9, "charge": -0.17, "angle_from_the_leaving_atom": 114}]}, {"point": "saddle 3", "what": "Between the two ends of its descents, As3–O4 forms, Si2–As3 breaks, O4–O5 breaks and H10 moves from O1 to O5.", "unstable_mode_per_cm": "398i", "that_mode_mostly_changes": ["O4–O5", "As3–O4"], "free_energy_at_25_C_kJ_per_mol": {"ωB97M-V": 88.3, "PBE0-D3(BJ)": 71.5, "r²SCAN-D4": 43.5, "LC-ωPBE-D3(BJ)": 101.1, "ωB97M-V in C-PCM": 83.4}, "energy_without_thermal_terms_by_ωB97M-V_kJ_per_mol": 40.1, "centre": "Si2", "centre's_charge": 1.05, "centre's_neighbours": [{"atoms": "Si2–As3", "group": "AsH₂, which leaves", "length_ang": 2.494, "bond_order": 0.72, "charge": -0.16}, {"atoms": "Si2–O1", "group": "OH₂", "length_ang": 1.911, "bond_order": 0.39, "charge": -0.72, "hydrogen_bonds_accepted": 0, "angle_from_the_leaving_atom": 172}, {"atoms": "Si2–O4", "group": "O(O)", "length_ang": 1.71, "bond_order": 0.65, "charge": -0.55, "hydrogen_bonds_accepted": 1, "angle_from_the_leaving_atom": 82}, {"atoms": "Si2–H11", "group": "H", "length_ang": 1.484, "bond_order": 0.87, "charge": -0.2, "angle_from_the_leaving_atom": 92}, {"atoms": "Si2–H12", "group": "H", "length_ang": 1.478, "bond_order": 0.88, "charge": -0.19, "angle_from_the_leaving_atom": 95}], "other_changing_bonds": [{"atoms": "As3–O4", "length_ang": 2.816, "bond_order": 0.12}, {"atoms": "O4–O5", "length_ang": 1.611, "bond_order": 0.85}]}, "the products' complex"], "barrier_at_25_C_kJ_per_mol": {"ωB97M-V": 88.3, "PBE0-D3(BJ)": 71.5, "r²SCAN-D4": 43.5, "LC-ωPBE-D3(BJ)": 101.1, "ωB97M-V in C-PCM": 83.4}}, "a_third_path": {"mechanism": "oxidation in several steps", "points": ["the reactants' complex", {"point": "saddle 4", "what": "Between the two ends of its descents, As3–O4 forms, O4–O5 breaks and H17 moves from F6 to O5.", "unstable_mode_per_cm": "626i", "that_mode_mostly_changes": ["O4–O5", "O5–H17", "As3–O4", "F6–H17"], "free_energy_at_25_C_kJ_per_mol": {"ωB97M-V": 119.5, "PBE0-D3(BJ)": 92.5, "r²SCAN-D4": 60.2, "LC-ωPBE-D3(BJ)": 135.6, "ωB97M-V in C-PCM": 120.1}, "energy_without_thermal_terms_by_ωB97M-V_kJ_per_mol": 77.1, "centre": "Si2", "centre's_charge": 0.99, "centre's_neighbours": [{"atoms": "Si2–As3", "group": "AsH₂(O), which leaves", "length_ang": 2.378, "bond_order": 0.92, "charge": 0.07}, {"atoms": "Si2–O1", "group": "OH", "length_ang": 1.65, "bond_order": 0.77, "charge": -0.91, "hydrogen_bonds_accepted": 1, "angle_from_the_leaving_atom": 109}, {"atoms": "Si2–H11", "group": "H", "length_ang": 1.479, "bond_order": 0.93, "charge": -0.15, "angle_from_the_leaving_atom": 108}, {"atoms": "Si2–H12", "group": "H", "length_ang": 1.484, "bond_order": 0.9, "charge": -0.17, "angle_from_the_leaving_atom": 111}], "other_changing_bonds": [{"atoms": "As3–O4", "length_ang": 2.409, "bond_order": 0.29}, {"atoms": "O4–O5", "length_ang": 1.721, "bond_order": 0.72}, {"atoms": "O5–H17", "length_ang": 1.321, "bond_order": 0.33}, {"atoms": "F6–H17", "length_ang": 1.061, "bond_order": 0.5}]}, {"point": "intermediate 3", "what": "an intermediate with the bond whole, after the oxidant has split", "molecules": "AsSiH₆O₂⁺ + F⁻ + 4 H₂O", "free_energy_at_25_C_kJ_per_mol": {"ωB97M-V": -236.9, "PBE0-D3(BJ)": -240.6, "r²SCAN-D4": -243.0, "LC-ωPBE-D3(BJ)": -251.9, "ωB97M-V in C-PCM": -207.6}, "energy_without_thermal_terms_by_ωB97M-V_kJ_per_mol": -293.3, "centre": "Si2", "centre's_charge": 1.04, "centre's_neighbours": [{"atoms": "Si2–As3", "group": "AsH₂(O), which leaves", "length_ang": 2.433, "bond_order": 0.76, "charge": 0.91}, {"atoms": "Si2–O1", "group": "OH", "length_ang": 1.616, "bond_order": 0.86, "charge": -0.92, "hydrogen_bonds_accepted": 1, "angle_from_the_leaving_atom": 108}, {"atoms": "Si2–H11", "group": "H", "length_ang": 1.476, "bond_order": 0.91, "charge": -0.14, "angle_from_the_leaving_atom": 103}, {"atoms": "Si2–H12", "group": "H", "length_ang": 1.475, "bond_order": 0.92, "charge": -0.13, "angle_from_the_leaving_atom": 103}]}, {"point": "saddle 5", "what": "Between the two ends of its descents, Si2–O8 forms, Si2–As3 breaks and H20 moves from O8 to F6.", "unstable_mode_per_cm": "88i", "that_mode_mostly_changes": ["F6–H20", "Si2–O8", "O8–H20"], "free_energy_at_25_C_kJ_per_mol": {"ωB97M-V": -230.1, "PBE0-D3(BJ)": -227.3, "r²SCAN-D4": -233.1, "LC-ωPBE-D3(BJ)": -241.3, "ωB97M-V in C-PCM": -206.3}, "energy_without_thermal_terms_by_ωB97M-V_kJ_per_mol": -283.0, "centre": "Si2", "centre's_charge": 1.13, "centre's_neighbours": [{"atoms": "Si2–As3", "group": "AsH₂(O), which leaves", "length_ang": 2.514, "bond_order": 0.63, "charge": 0.84}, {"atoms": "Si2–O1", "group": "OH", "length_ang": 1.663, "bond_order": 0.76, "charge": -0.9, "hydrogen_bonds_accepted": 0, "angle_from_the_leaving_atom": 117}, {"atoms": "Si2–O8", "group": "OH₂", "length_ang": 1.894, "bond_order": 0.39, "charge": -0.75, "hydrogen_bonds_accepted": 0, "angle_from_the_leaving_atom": 83}, {"atoms": "Si2–H11", "group": "H", "length_ang": 1.507, "bond_order": 0.81, "charge": -0.23, "angle_from_the_leaving_atom": 84}, {"atoms": "Si2–H12", "group": "H", "length_ang": 1.485, "bond_order": 0.86, "charge": -0.2, "angle_from_the_leaving_atom": 116}], "other_changing_bonds": [{"atoms": "F6–H20", "length_ang": 1.273, "bond_order": 0.29}, {"atoms": "O8–H20", "length_ang": 1.098, "bond_order": 0.54}]}, "the products' complex"], "barrier_at_25_C_kJ_per_mol": {"ωB97M-V": 119.5, "PBE0-D3(BJ)": 92.5, "r²SCAN-D4": 60.2, "LC-ωPBE-D3(BJ)": 135.6, "ωB97M-V in C-PCM": 120.1}}, "net_reaction": {"about": "That bond's reaction with the neutral reagent, between separate molecules in the continuum with no explicit water, each at 1 mol/L but for water, which is pure. The path's own products may differ from these, as by taking up water. Against eight measured equilibria, ωB97M-V's net reactions are 28 kJ/mol (109%) too favourable for the four in which HF replaces a borate's OH, and 6 (47%) off on average for the rest.", "smiles": "OO + O[SiH2][AsH2] >> O + O[SiH2]O[AsH2]", "free_energy_at_25_C_kJ_per_mol": {"ωB97M-V": -388.3, "PBE0-D3(BJ)": -366.6, "r²SCAN-D4": -374.9, "LC-ωPBE-D3(BJ)": -379.4, "CCSD(T)": -392.7, "ωB97M-V in C-PCM": -381.3}, "energy_without_thermal_terms_by_ωB97M-V_kJ_per_mol": -403.8}, "other_saddles_or_held_points": {"about": "These are the structures' own B3LYP-D4 energies, with no thermal terms, above the reactants' complex. None is on the paths above.", "list": [{"between": ["the reactants' complex", "an intermediate with the bond whole, after the oxidant has split"], "is_a_saddle": true, "energy_kJ_per_mol": 78.6, "changing_bonds_ang": ["As–O 2.40", "O–O 1.76"]}, {"between": ["the reactants' complex", "the products' complex"], "is_a_saddle": true, "energy_kJ_per_mol": 89.0, "changing_bonds_ang": ["Si–As 2.52", "As–O 2.78", "O–O 1.60", "O–H 1.55", "F–H 1.07", "O–H 1.03", "O–H 1.31"]}]}, "starts_in_the_search": 6686, "series": ["SiH₂(OH) bound to a dopant, in which what changes is the group that leaves", "SiH₂(OH)–AsH₂ with each etchant"], "structures_ang": {"the separate cluster": ["O -0.643 0.157 1.534", "Si -0.761 0.339 -0.118", "As 1.219 -0.132 -1.340", "H -0.331 -0.695 1.877", "H -1.839 -0.531 -0.658", "H -1.136 1.759 -0.305", "H 2.106 0.590 -0.330", "H 1.386 -1.488 -0.660"], "the reactants' complex": ["O -0.063 1.241 -0.804", "Si -0.689 2.389 0.224", "As -2.359 1.394 1.591", "O -0.847 -1.995 -1.056", "O -1.459 -0.883 -1.736", "F 1.646 -1.137 2.108", "O 1.632 -1.995 -2.002", "O 2.249 0.040 -0.245", "O -0.641 -1.661 1.610", "H -0.979 -0.092 -1.366", "H -1.224 3.487 -0.617", "H 0.391 2.911 1.100", "H -2.694 2.713 2.279", "H -3.454 1.537 0.542", "H 0.068 -2.048 -1.470", "H 2.165 -0.351 0.654", "H 0.652 -1.357 1.904", "H 1.696 -1.690 -2.920", "H 1.978 -1.250 -1.456", "H 0.822 0.836 -0.581", "H 3.059 0.573 -0.237", "H -0.737 -1.755 0.622", "H -1.213 -0.908 1.856"], "held point 1": ["O -0.161 -0.370 1.648", "Si -0.141 -1.873 0.692", "As -0.212 -3.596 -1.152", "O 1.309 -1.389 -0.177", "O 2.160 -0.289 0.471", "F -0.778 1.634 -1.766", "O -1.491 1.484 0.746", "O 0.788 -0.037 -2.427", "O -0.833 3.636 2.061", "H 0.740 -0.009 1.761", "H -1.610 -1.706 0.451", "H 0.165 -2.838 1.777", "H 1.221 -3.747 -1.656", "H -0.615 -2.662 -2.291", "H 0.373 -0.647 -3.059", "H 2.947 -0.811 0.712", "H -1.231 1.578 -0.212", "H -1.233 2.338 1.227", "H -0.901 0.655 1.164", "H 1.005 -0.597 -1.630", "H -0.094 0.887 -2.061", "H 0.036 3.983 1.799", "H -1.448 4.375 1.921"], "intermediate 1": ["O -0.161 -0.370 1.648", "Si -0.141 -1.873 0.692", "As -0.212 -3.596 -1.152", "O 1.309 -1.389 -0.177", "O 2.160 -0.289 0.471", "F -0.778 1.634 -1.766", "O -1.491 1.484 0.746", "O 0.788 -0.037 -2.427", "O -0.833 3.636 2.061", "H 0.740 -0.009 1.761", "H -1.610 -1.706 0.451", "H 0.165 -2.838 1.777", "H 1.221 -3.747 -1.656", "H -0.615 -2.662 -2.291", "H 0.373 -0.647 -3.059", "H 2.947 -0.811 0.712", "H -1.231 1.578 -0.212", "H -1.233 2.338 1.227", "H -0.901 0.655 1.164", "H 1.005 -0.597 -1.630", "H -0.094 0.887 -2.061", "H 0.036 3.983 1.799", "H -1.448 4.375 1.921"], "saddle 1": ["O -0.149 -0.364 1.648", "Si -0.149 -1.862 0.700", "As -0.197 -3.622 -1.135", "O 1.286 -1.419 -0.192", "O 2.155 -0.272 0.431", "F -0.715 1.680 -1.751", "O -1.475 1.503 0.742", "O 0.763 -0.058 -2.440", "O -0.872 3.639 2.096", "H 0.757 -0.008 1.736", "H -1.607 -1.686 0.417", "H 0.129 -2.837 1.783", "H 1.243 -3.815 -1.602", "H -0.556 -2.714 -2.309", "H 0.313 -0.653 -3.062", "H 2.948 -0.789 0.658", "H -1.195 1.609 -0.210", "H -1.233 2.354 1.240", "H -0.896 0.680 1.158", "H 0.977 -0.625 -1.646", "H -0.071 0.902 -2.059", "H 0.014 3.976 1.883", "H -1.470 4.383 1.915"], "the products' complex": ["O -0.282 -0.136 1.641", "Si -0.710 -1.590 1.012", "As -1.011 -2.880 -1.852", "O -0.587 -1.533 -0.634", "O 2.282 0.864 1.624", "F -1.237 2.436 -1.371", "O 2.675 1.150 -1.051", "O 0.212 0.664 -1.957", "O -1.802 1.981 1.212", "H 1.377 0.474 1.678", "H -2.108 -1.931 1.370", "H 0.242 -2.583 1.553", "H -2.362 -3.232 -1.222", "H -0.305 -4.003 -1.085", "H -0.074 -0.151 -1.465", "H 2.864 0.211 2.042", "H 2.592 1.070 -0.065", "H 2.961 2.062 -1.212", "H -0.883 0.657 1.500", "H -0.566 1.626 -1.639", "H 1.140 0.864 -1.637", "H -1.668 2.193 0.257", "H -2.748 1.788 1.301"], "saddle 2": ["O 2.027 -1.382 -1.373", "Si 0.763 -0.078 -1.264", "As 1.457 1.143 -3.190", "O -1.716 1.197 -1.891", "O -0.696 1.188 -0.868", "F 1.473 -2.976 0.299", "O -0.830 -2.122 1.572", "O -1.201 1.866 3.174", "O -1.796 0.316 1.105", "H 2.949 -1.087 -1.290", "H 1.157 0.345 0.107", "H -0.288 -1.097 -1.480", "H 2.934 1.072 -2.817", "H 1.269 2.516 -2.557", "H -1.666 2.115 -2.215", "H -1.280 0.766 0.153", "H 1.772 -2.292 -0.459", "H -1.493 -2.797 1.356", "H -0.012 -2.417 1.112", "H -0.246 1.899 3.347", "H -1.591 1.549 4.005", "H -1.559 0.879 1.901", "H -1.427 -0.604 1.273"], "intermediate 2": ["O 2.364 -1.304 -0.671", "Si 0.605 0.278 -1.085", "As 1.861 0.619 -3.079", "O -1.499 1.128 -2.389", "O -0.710 1.425 -1.209", "F 1.535 -2.735 1.478", "O -0.804 -2.257 1.672", "O -1.155 0.139 2.741", "O -2.445 1.681 0.905", "H 3.214 -0.883 -0.467", "H 1.085 0.806 0.208", "H -0.123 -1.006 -1.039", "H 3.123 1.006 -2.317", "H 1.405 2.067 -3.226", "H -1.276 1.876 -2.975", "H -1.844 1.645 0.124", "H 2.139 -1.835 0.125", "H 0.521 -2.522 1.564", "H -1.190 -2.224 0.781", "H -0.955 -1.345 2.067", "H -1.708 0.089 3.536", "H -2.495 2.619 1.142", "H -1.648 0.732 2.115"], "saddle 3": ["O -0.732 0.040 2.009", "Si -0.892 -1.508 0.900", "As -0.908 -3.355 -0.775", "O 0.671 -1.260 0.251", "O 1.581 -0.155 0.990", "F -0.140 3.361 -0.376", "O 1.637 1.852 -0.845", "O 0.823 -0.164 -2.416", "O -1.955 2.156 1.199", "H 0.222 0.288 2.066", "H -2.161 -0.942 0.379", "H -1.006 -2.391 2.080", "H 0.518 -3.886 -0.717", "H -0.683 -2.568 -2.058", "H 0.742 -0.716 -1.610", "H 2.343 -0.717 1.217", "H 1.727 1.218 -0.090", "H 1.371 1.245 -1.587", "H -1.235 0.874 1.687", "H 0.649 2.684 -0.588", "H 1.489 -0.611 -2.961", "H -1.336 2.624 0.590", "H -2.727 1.929 0.657"], "saddle 4": ["O 1.850 -0.694 -0.406", "Si 1.333 -1.280 -1.859", "As -0.946 -0.669 -2.159", "O -1.539 -0.623 0.176", "O -1.733 -0.699 1.884", "F -1.850 1.530 2.716", "O 0.801 -1.629 2.001", "O -0.931 2.196 0.192", "O 1.759 1.897 0.024", "H 1.211 -1.307 1.164", "H 1.392 -2.756 -1.780", "H 2.171 -0.779 -2.976", "H -0.810 0.646 -2.900", "H -1.335 -1.549 -3.333", "H -2.464 -0.865 -0.026", "H 1.854 0.304 -0.266", "H -1.790 0.542 2.335", "H -0.808 -1.042 2.035", "H 1.361 -1.277 2.709", "H -1.192 2.266 1.132", "H -1.195 1.278 -0.022", "H 2.080 2.427 -0.722", "H 0.783 2.083 0.080"], "intermediate 3": ["O -1.745 0.507 0.172", "Si -1.425 1.349 -1.169", "As 0.793 0.702 -1.934", "O 2.014 1.014 -0.696", "O -1.965 -2.243 -0.105", "F -0.445 0.817 2.175", "O 0.692 -2.866 0.128", "O 1.636 -0.577 1.310", "O 1.017 2.923 1.320", "H -1.193 0.654 1.073", "H -1.310 2.810 -0.996", "H -2.303 0.946 -2.283", "H 1.317 1.481 -3.098", "H 0.918 -0.749 -2.289", "H -2.527 -2.605 0.596", "H 1.298 -1.428 0.935", "H -1.962 -1.269 0.043", "H -0.284 -2.713 0.063", "H 0.788 -3.662 0.672", "H 0.850 -0.131 1.716", "H 1.894 0.359 0.082", "H 1.470 2.482 0.577", "H 0.471 2.200 1.709"], "saddle 5": ["O -1.932 -0.811 1.956", "Si -0.712 -1.799 1.408", "As -0.359 -1.924 -1.078", "O -0.054 -0.389 -1.940", "O -1.679 1.492 -1.017", "F -0.415 1.881 1.273", "O 1.663 3.009 -0.128", "O 0.460 -0.319 1.267", "O 2.458 0.696 -1.536", "H -1.722 0.116 2.155", "H -1.623 -2.980 1.191", "H 0.331 -2.448 2.243", "H 0.814 -2.722 -1.567", "H -1.518 -2.523 -1.832", "H -0.691 0.315 -1.607", "H -2.560 1.135 -0.831", "H -1.287 1.696 -0.130", "H 0.908 2.675 0.400", "H 1.975 2.218 -0.620", "H 0.106 0.720 1.282", "H 1.316 -0.402 1.718", "H 2.935 0.107 -0.932", "H 1.585 0.259 -1.675"]}, "run_times": ["search by a learned potential (OrbMol-v2) plus a model of solvation, 4 runs (15 to 23 atoms): 148 to 1,280 s each on 16 vCPUs (AMD EPYC).", "convergence of saddles, with the descents to their ends, by B3LYP-D4 in C-PCM water, in PySCF, 10 runs (23 atoms): 368 to 2,418 s each on 8 vCPUs (AMD EPYC, Intel Xeon).", "relaxation of the lowest candidates by B3LYP-D4 in C-PCM water, in PySCF, 7 runs (23 atoms): 49 to 458 s each on 8 vCPUs (AMD EPYC, Intel Xeon).", "vibrations by B3LYP-D4 in C-PCM water, in PySCF, 10 runs (23 atoms): 456 to 759 s each on 16 vCPUs (AMD EPYC, Intel Xeon).", "def2-TZVPD single points in PySCF, in four functionals in SMD water, and in ωB97M-V also in C-PCM and a vacuum, 20 runs (3 to 23 atoms): 18 to 1,029 s each on 4 vCPUs (AMD EPYC, Intel Xeon).", "relaxed scan of a bond by B3LYP-D4 in C-PCM water, in PySCF (23 atoms): 722 s on 8 vCPUs (AMD EPYC).", "search by a learned potential (OrbMol-v2) plus a model of solvation, 4 runs (3 to 9 atoms): 10 to 171 s each on 4 vCPUs (AMD EPYC).", "relaxation of the lowest candidates by B3LYP-D4 in C-PCM water, in PySCF, 6 runs (3 to 15 atoms): 17 to 161 s each on 4 vCPUs (AMD EPYC, Intel Xeon).", "vibrations by B3LYP-D4 in C-PCM water, in PySCF, 6 runs (3 to 15 atoms): 7 to 336 s each on 4 vCPUs (AMD EPYC, Intel Xeon)."]}